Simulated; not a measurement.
{"formula": "Sr6IrSb2", "space_group": "P-62m", "property": "electric field gradients and quadrupole couplings", "method": {"name": "r²SCAN+rVV10", "program": "dft", "known_error": "These runs use the DFT code's usual PAW data, as the ground state did."}, "notes": ["The gradients are for atoms at rest. Vzz is the tensor's principal value of largest size. A coupling is the size of eQVzz/h, for the isotope's tabulated quadrupole moment Q (Stone, IAEA, INDC(NDS)-0833, 2021). A site's number counts its element's sites in the structure's order.", "Spin–orbit coupling is left out, which can move the gradients at and beside Ir and Sb. In our tests it moved some heavy elements' by next to nothing, and Bi's in Bi₂Se₃ by over half.", "The gradients are those of the magnetic state, whose order, uneven filling of the orbitals or slight distortion can give a site a gradient or an asymmetry that the structure's symmetry forbids. Where it makes a site's atoms differ, the largest is given. An NQR line leaves out the hyperfine field of that order, which would split it.", "The remaining notes are on the crystal's structure and ground state.", "r²SCAN+rVV10 can give a metal moments that are too large, or that the real one lacks, and can choose the wrong order."], "caution": "Some of these results are doubtful; see the notes after them.", "structure": {"cell": {"a": 8.65, "c": 4.749}, "sites": [["Sr", "3f", 0.4018, 0, 0], ["Sr", "3g", 0.7585, 0, 0.5], ["Ir", "1a", 0, 0, 0], ["Sb", "2d", "1/3", "2/3", 0.5]], "relaxed_in": "r²SCAN+rVV10", "starting_structure": "a calculated one from the Alexandria database"}, "values": {"sites": {"Sr1": {"Vzz_1e21_V_per_m2": 1.64, "asymmetry": 0.67, "isotope": "87Sr", "quadrupole_coupling_size_MHz": 12.1, "highest_NQR_line_MHz": 1.94}, "Sr2": {"Vzz_1e21_V_per_m2": -3.34, "asymmetry": 0.69, "isotope": "87Sr", "quadrupole_coupling_size_MHz": 24.6, "highest_NQR_line_MHz": 3.94}, "Ir": {"Vzz_1e21_V_per_m2": -0.84, "asymmetry": 0.0, "Vzz_axis": "along c", "isotope": "191Ir", "quadrupole_coupling_size_MHz": 16.5, "highest_NQR_line_MHz": 8.26}, "Sb": {"Vzz_1e21_V_per_m2": 0.58, "asymmetry": 0.0, "isotope": "121Sb", "quadrupole_coupling_size_MHz": 7.67, "highest_NQR_line_MHz": 2.3}}}, "ground_state": {"method": "r²SCAN+rVV10", "program": "dft", "energy_above_hull_meV_per_atom": 65, "magnetic_order": "antiferromagnetic"}, "notes_on_the_results": {"notes": ["At Ir, a coarser mesh of k-points changes the gradient by 18%.", "By Löwdin's projections in the DFT code, Ir's d orbitals hold 8.24 electrons, and dxy + dx²−y² − (dxz + dyz)/2 − dz² is −0.06, with z along the axis of Vzz. These counts move charge from anions to cations, so they compare only between sites with like neighbours, and to about 0.03 electron. A positive imbalance makes Vzz more positive, but uneven p orbitals, which aren't counted, often outweigh it.", "The gradient at Ir is less sure than the known error says.", "At Sr1, Sr2 and Sb, a coarser mesh of k-points may change the gradient by up to a quarter, or by 0.04 × 10²¹ V/m² where it is small.", "The remaining notes are on the crystal's structure and ground state.", "The ground state leaves out spin–orbit coupling, which is strong on Ir, and can change or remove the moments, and with them the order and any gap."]}, "run_times": {"this_property": ["r²SCAN+rVV10 single point with electric field gradients (18 atoms, 448 k-points, spin-polarised): 70 s on 16 vCPUs (Intel Xeon).", "r²SCAN+rVV10 single point with electric field gradients on a coarser k-mesh as a check (18 atoms, 6×6×6 k-mesh, spin-polarised): 6.9 min on 4 vCPUs (Intel Xeon).", "r²SCAN+rVV10 single point, 2 runs (18 atoms, 6×6×6 k-mesh, spin-polarised): 91 s to 2.0 min each on 16 vCPUs (AMD EPYC).", "Together these used 1.7 vCPU-hours."]}}